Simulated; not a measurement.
{"formula": "RuRhAl2", "space_group": "P4/mmm", "property": "plasma frequency and Fermi velocity", "method": {"name": "r²SCAN", "program": "The DFT code and BoltzTraP2 26.3.1", "known_error": "In our tests on 28 metals, its plasma frequencies missed the measured ones by 13% in the median and were mostly too high, most of all in the magnets Fe and FeSn, at 1.7 and 2.6 times the measured."}, "notes": ["BoltzTraP2 interpolated the bands from 336 irreducible k-points. The sums over the Fermi surface are at 300 K, without spin–orbit coupling. The plasma frequency is Drude's, unscreened. All electrons are taken to have one mean free path λ, which isn't calculated. Correlations that make electrons heavier are left out."], "structure": {"cell": {"a": 4.202, "c": 2.989}, "sites": [["Ru", "1a", 0, 0, 0], ["Rh", "1c", 0.5, 0.5, 0], ["Al", "2e", 0, 0.5, 0.5]], "relaxed_in": "r²SCAN", "starting_structure": "a calculated one from the Open Quantum Materials Database"}, "values": {"plasma_frequency_eV": 6.18, "rms_fermi_velocity_1e5_m_per_s": 8.31, "resistivity_times_mean_free_path_1e-16_ohm_m2": 11.1, "lowest_plasma_frequency_eV": 5.97, "highest_plasma_frequency_eV": 6.28, "resistivity_times_mean_free_path_along_best_axis_1e-16_ohm_m2": 11.0, "resistivity_times_mean_free_path_along_worst_axis_1e-16_ohm_m2": 11.3}, "ground_state": {"method": "r²SCAN", "program": "dft", "energy_above_hull_meV_per_atom": 8, "magnetic_order": "none"}, "notes_on_the_results": {"notes": ["The plasma frequency is 6.28 eV in the ab plane and 5.97 along c, with a root mean square of 6.18. On their own k-mesh, these sums have 0.28 states per eV and atom at the Fermi level.", "The resistivity times λ is 11.0 × 10⁻¹⁶ Ω m² in the ab plane and 11.3 along c, with a harmonic mean of 11.1.", "The remaining notes are on the crystal's structure and ground state.", "The crystal lies 8 meV per atom above another structure of this formula, one from the Materials Project in space group Fm-3m."]}, "run_times": {"this_property": ["r²SCAN single point with band energies, 3 runs (4 atoms, 800 k-points): from 7 s (bands at 150 k-points) to 9 s (bands at 320 k-points) on 4 vCPUs (AMD EPYC), summing to 23 s.", "BoltzTraP2, band interpolation and Boltzmann transport, 2 runs (4 atoms, 4 bands): 11 s (150 irreducible k-points) and 11 s (336 irreducible k-points) on 4 vCPUs (AMD EPYC).", "Together these used 3.0 vCPU-minutes."]}}